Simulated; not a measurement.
{"formula": "Nb0.75V2.25B4", "space_group": "Immm", "property": "random alloy", "of": {"alloy": "(Nb1-xVx)3B4", "x": 0.75}, "method": {"name": "r²SCAN on a special quasirandom cell of 56 atoms, at 0 K and without the entropy of mixing", "program": "The DFT code, and icet 4.0 for the arrangement", "known_error": "We have no test on such alloys, and in our tests on eight alloys of two metals, the mixing energy missed the measured or fitted one by 17 meV per atom on average, and by 48 in Cu–Au."}, "notes": ["Neither end member was found to have moments, and the cell was calculated without spin.", "The distances are means over each shared site's 7 or 12 nearest atoms.", "Nb is spread evenly over 2 kinds of site, though real atoms may prefer one.", "The formation energy is relative to bcc V, bcc Nb and α-rhombohedral B."], "structure": {"cell": {"a": 3.017, "b": 3.111, "c": 13.424}, "sites": [[{"Nb": 0.25, "V": 0.75}, "2a", 0, 0, 0], [{"Nb": 0.25, "V": 0.75}, "4j", 0.5, 0, 0.1865], ["B", "4i", 0, 0, 0.4348], ["B", "4j", 0.5, 0, 0.3647]], "relaxed_in": "r²SCAN", "starting_structure": "one between the relaxed Nb3B4 and V3B4, both begun in the structure of Nb3B4, which is a calculated one from the Materials Project"}, "values": {"mixing_energy_meV_per_atom": 42.3, "interaction_parameter_eV_per_shared_site": 0.527, "formation_energy_eV_per_atom": -0.824, "density_g_per_cm3": 6.0, "volume_Å3_per_atom": 9.0, "volume_above_vegards_law_percent": 0.9, "mean_nearest_neighbour_distances_Å": {"Nb–B": 2.35, "V–B": 2.31}}, "ground_state": {"method": "r²SCAN", "program": "dft", "energy_above_hull_meV_per_atom": 47}, "notes_on_the_results": {"notes": ["Among measured and predicted phases the hull is of V3B4 (P-4m2) and Nb3B4 (Immm), and lies 5 meV per atom below the end members in this structure, from which the mixing energy is taken.", "The mixing energy takes the end members on the cell's own k-points, and would be 42.5 meV per atom with them on their usual meshes. In our tests on small cells of metals, the k-points left errors of up to 4 meV per atom in the mixing energy.", "The structure is the supercell's average, in Nb3B4's symmetry, and the atoms lie up to 0.10 Å from its sites. A learned potential took the relaxation's first steps, and DFT finished it."]}, "run_times": {"this_property": ["r²SCAN single point, 16 runs: from 5 s (7 atoms, 480 k-points, light settings) to 31 s (7 atoms, 1,440 k-points) on 4 vCPUs (AMD EPYC), summing to 3.4 min.", "r²SCAN single point, 3 runs: from 7 s (14 atoms, 288 k-points, spin-polarised, light settings) to 2.1 min (56 atoms, 180 k-points) on 16 vCPUs (AMD EPYC), summing to 2.4 min.", "r²SCAN relaxation (7 atoms, 512 k-points, 5 steps): 11 s on 4 vCPUs (AMD EPYC).", "r²SCAN relaxation, 4 runs: from 7 s (7 atoms, 1,296 k-points, 5 steps) to 2.3 min (56 atoms, 90 k-points, 4 steps) on 16 vCPUs (AMD EPYC), summing to 2.7 min.", "r²SCAN single point with band energies, 2 runs (7 atoms): 7 s (800 k-points, bands at 571 k-points) and 8 s (640 k-points, bands at 512 k-points) on 16 vCPUs (AMD EPYC).", "The learned potential PET-OMat, first guess at the structure, which DFT may not use (7 atoms): 10 s on 4 vCPUs (AMD EPYC).", "The learned potential PET-MAD, relaxations of the shaken end members, with the choice of their supercell (56 atoms): 23 s on 4 vCPUs (Intel Xeon).", "icet and the learned potential PET-MAD, search for a special quasirandom structure, and its relaxation to start DFT from (56 atoms): 27 s on 4 vCPUs (Intel Xeon).", "Together these used 1.7 vCPU-hours.", "Its runs, timed or not, include those on its pure end members."]}}